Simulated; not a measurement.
{"property": "adsorption energy", "adsorbate": "Hthd", "adsorbate_name": "2,2,6,6-tetramethyl-3,5-heptanedione (enol)", "adsorbate_formula": "C11H20O2", "surface": "amorphous SiO₂ with 4.1 OH per nm²", "series": ["Adsorption of the β-diketones on amorphous SiO₂ with 4.1 OH per nm², changing the end groups", "Adsorption of Hthd on hydroxylated amorphous oxides, changing the oxide", "Adsorption of Hthd on the metals, nitrides and oxides that meet in selective deposition, changing the surface", "Adsorption of Hthd on amorphous SiO₂, changing how the surface is ended"], "definition": "The energy of the slab with one adsorbate, less those of the relaxed clean slab and the free adsorbate, so that a negative one means binding. It has no zero-point, thermal or spin–orbit term.", "method": "Plane-wave PAW DFT, with a dipole correction and Gaussian smearing of 0.01 eV, extrapolated to none. r²SCAN+rVV10 relaxed the slabs at a cutoff of 570 eV with the Γ point. rev-vdW-DF2, RPBE-D3, HSE06-D3 and ωB97M-V are self-consistent single points on those structures, at 510 eV (570 for ωB97M-V). D3 is the dftd3 library's, with zero damping for RPBE and Becke–Johnson damping for HSE06. The free adsorbate is in a box, at Γ, relaxed from a conformer that the learned potential OrbMol chose. The DFT code's cutoffs are the middle of a smooth edge, and its single points have its search for lower electronic states. The slab's runs have no spin, and that with the adsorbate was tested for a magnetic state.", "slab": "The slab was cut from a glass that the learned potential PET-MAD-S 1.6 quenched from the melt, and that r²SCAN+rVV10 relaxed to zero stress. Its lower part is held, and the cut bonds there are capped with H or OH. That potential chose which silanols to condense, and annealed the top, and r²SCAN+rVV10 then chose among several forms. The cell holds 2 copies of that patch, and the counts and areas in its description are for one. Its cell has 120 O, 58 Si and 24 H, and one adsorbate on one side, which is 0.34 per nm².", "search": "The learned potential PET-MAD with D3 and another learned potential proposed poses from 240 starts and 48 further moves. DFT took a few steps in 10 trials, and went on to relax 5. The search was for the whole molecule, and didn't look for its reactions, whose products may lie much lower. Starts were put in contact, so a barrier may lie between the gas and a structure here.", "known_errors": "Against 14 measured energies of small molecules on hydroxylated silica, r²SCAN+rVV10 failed our check. It missed them by 0.51 eV on average (95% of their mean), mostly binding too strongly, and changes between like cases by 0.30 eV (326%). The other methods' errors in the energies were 83% in rev-vdW-DF2, 78% in RPBE-D3, 101% in HSE06-D3 and 93% in ωB97M-V. All but one of those cases set a powder against the best site of a small patch of glass, which has deep hollows and strained Si. They leave out additions across a Si–O bond, by a rule made after the first results. On quartz, the one crystal, r²SCAN+rVV10's error was 5%. In 76 adsorptions of molecules on silicon and, less often, its oxide and nitride, mostly weak ones, the mean differences from our values corrected to CCSD(T) were 8% (0.05 eV) for r²SCAN+rVV10, 10% for rev-vdW-DF2, 12% for ωB97M-V, 15% for RPBE-D3 and 17% for HSE06-D3. In 70 random cases, two searches that were at least as thorough as this one differed by over 0.05 eV in five (by up to 1.2 eV, or about 50%), and in a sixth only one of them found a minimum with the molecule whole. So a lower structure is missed in a few per cent or more. In 25 cases, 1.3 to 2 times the area moved the energy by 0.02 eV on average (1%), and 0.19 at most. In 27 cases on nine crystalline faces, a slab half as thick again moved it by 0.01 eV on average (1%) and 0.08 at most, but on rutile TiO₂(110) the thickness moved it by up to 0.3 eV (12%). ", "notes": ["This is one patch of 1.5 nm² of one glass, whose sites differ from each other and from other patches'. It has strained small rings, and hollows about 5 Å deep.", "The energies here count from a higher, metastable form."], "adsorption_energy_eV": {"r²SCAN+rVV10": -1.27, "rev-vdW-DF2": -1.15, "RPBE-D3": -1.17, "HSE06-D3": -1.34, "ωB97M-V": -1.33}, "agreement": "The 5 functionals agree on the sign. They span 0.19 eV, or 15% of r²SCAN+rVV10's value.", "log10_of_the_desorption_rate_per_s": {"about": "Only an estimate, which takes the binding energy for the barrier. Its prefactor of 1e16 per second is assumed, and could be off by two or three powers of ten. Each 0.1 eV of error in the energy is about another, and r²SCAN+rVV10 mostly binds too strongly, so the true rate is probably higher, and may lie outside the range. A reaction may come first.", "150 °C": {"r²SCAN+rVV10": 1, "range_over_the_functionals": [0, 2]}, "300 °C": {"r²SCAN+rVV10": 5, "range_over_the_functionals": [4, 6]}}, "in_r²SCAN+rVV10": {"geometry": {"about": "A bond here is a distance within 0.4 Å of the sum of two covalent radii, or 0.3 Å with H.", "binding": "No atom of it is within bonding distance of the surface. It accepts 1 hydrogen bond.", "hydrogen_bonds_ang": [{"surface O–H···O": 1.72}], "height_of_its_lowest_C_over_the_outermost_O_ang": -1.35, "its_most_changed_bonds_free_and_adsorbed_ang": {"O–H": [[1.03, 1.011]], "C–O": [[1.252, 1.267], [1.316, 1.318]], "C–C": [[1.431, 1.42], [1.528, 1.522], [1.536, 1.54], [1.511, 1.507]]}, "largest_move_in_the_slab_but_for_H_ang": {"O": 0.27}, "shortest_distance_to_its_periodic_images_ang": 9.14}, "parts_of_the_energy_eV": {"straining_the_slab": 0.1, "straining_the_adsorbate": 0.03, "joining_the_two_in_those_shapes": -1.4}, "rVV10's_term_within_the_whole_eV": -0.6, "bader_charges_e": {"net_on_the_adsorbate's_atoms": 0.04, "at_its_closest_bonds_before_and_after": {"surface H (which had bonds to 1 O)": [0.62, 0.66], "adsorbate O (which had bonds to 1 C)": [-1.19, -1.24]}}, "dipole_of_the_free_adsorbate_debye": 2.77, "shift_of_the_vacuum_level_on_adsorption_eV": -0.11, "other_relaxed_structures": [{"binding": "No atom of it is within bonding distance of the surface. It accepts 2 hydrogen bonds.", "energy_from_the_same_zero_eV": -1.24}], "structure": {"about": "In Å, from the slab's nearest atom, with z along the outward normal.", "cell_ang": [[16.904, 0.0, 0.0], [-0.008, 17.164, 0.0], [0.0, 0.0, 35.0]], "adsorbate": ["C 0.83 -4.56 1.03", "C 0.92 -3.45 -0.03", "C -0.48 -2.99 -0.41", "C 1.66 -3.99 -1.27", "C 1.73 -2.27 0.49", "O 1.28 -1.09 0.35", "C 2.99 -2.48 1.11", "C 3.73 -1.43 1.60", "O 3.32 -0.19 1.46", "C 5.05 -1.56 2.33", "C 6.10 -0.78 1.52", "C 5.48 -3.01 2.48", "C 4.89 -0.91 3.71", "H 1.80 -4.99 1.27", "H 0.20 -5.36 0.64", "H 0.37 -4.18 1.95", "H -0.47 -2.22 -1.18", "H -1.00 -2.60 0.47", "H -1.06 -3.84 -0.78", "H 2.65 -4.37 -1.00", "H 1.78 -3.22 -2.03", "H 1.09 -4.82 -1.69", "H 3.36 -3.49 1.23", "H 2.43 -0.25 0.99", "H 5.83 0.27 1.42", "H 7.07 -0.85 2.02", "H 6.20 -1.20 0.52", "H 6.43 -3.04 3.01", "H 4.76 -3.59 3.06", "H 5.63 -3.49 1.51", "H 5.84 -0.97 4.24", "H 4.13 -1.44 4.30", "H 4.59 0.13 3.63"], "nearest_atoms_of_the_slab": ["H 0.00 0.00 0.00", "H -3.16 -1.82 0.29", "H 7.39 -2.66 -1.00", "O 0.90 -1.49 -3.47", "O 6.76 -3.36 -0.76", "O -0.39 0.86 -0.29", "O 2.09 1.85 -0.67", "O 1.36 -7.45 -1.13", "O -3.65 -2.41 -0.29", "H 4.41 -6.30 -0.05", "O 7.27 0.73 -1.16", "O 3.58 -6.78 0.08", "O 3.43 -6.67 -2.57", "O -1.76 -5.90 -2.83", "O -0.81 -3.55 -3.88", "O 5.97 -5.83 -0.45", "O 4.83 1.53 -1.21", "O 8.78 -1.38 -1.22", "Si 2.97 -7.49 -1.22", "O -3.19 -1.30 -2.68", "Si -0.28 -2.10 -4.43", "Si 0.56 1.74 -1.26", "O -1.16 -7.84 -1.16", "Si 3.30 1.58 -1.72", "Si -1.93 -4.74 -3.96", "Si 6.86 -4.83 -1.38", "O 2.95 0.12 -2.38", "Si 1.65 -0.04 -3.35"]}}, "orbital_levels_from_the_vacuum_eV": {"about": "A thin slab's edges differ from a thick crystal's, and may be those of either face. An empty level within 1.2 eV of the vacuum is left out.", "r²SCAN+rVV10": {"clean_slab_over_the_whole_zone": {"highest_filled": -8.15, "lowest_empty": -1.93}, "free_adsorbate": {"highest_filled": -6.02, "lowest_empty": -1.98}, "with_the_adsorbate_on_the_mesh": {"highest_filled": -6.38, "lowest_empty": -2.45, "shares_of_those_on_the_adsorbate": [0.99, 0.99]}}, "HSE06": {"clean_slab_over_the_whole_zone": {"highest_filled": -9.09, "lowest_empty": -1.75}, "free_adsorbate": {"highest_filled": -6.54, "lowest_empty": -1.61}, "with_the_adsorbate_on_the_mesh": {"highest_filled": -6.86, "lowest_empty": -2.05, "shares_of_those_on_the_adsorbate": [0.99, 0.98]}}}, "runs_below": "They are those on the slab with its adsorbate, and any that ran out of memory. The references' had like inputs, and are left out with their warnings. The first steps were stopped after six on purpose, which the DFT code can call a failure.", "run_times": ["relaxations with a learned potential, and not DFT (235 atoms): 83 s on one shared H100.", "search for poses with the learned potential PET-MAD-S 1.6.0 and D3 (235 atoms): 5,445 s on 16 vCPUs (AMD EPYC).", "run in the DFT code that needed more memory, 11 runs: 49 to 153 s each on 8 vCPUs (AMD EPYC).", "r²SCAN+rVV10 first steps from several poses in the DFT code, 3 runs (235 atoms): 381 to 647 s each on 16 vCPUs (AMD EPYC).", "r²SCAN+rVV10 relaxation, 5 runs (235 atoms): 57 to 427 s each on 16 vCPUs (AMD EPYC).", "run in the DFT code that needed more memory, 2 runs: 109 to 148 s each on 16 vCPUs (AMD EPYC).", "r²SCAN+rVV10 single point, 2 runs (235 atoms): 181 to 185 s each on 32 vCPUs (AMD EPYC, Intel Xeon).", "rev-vdW-DF2 and RPBE single points (235 atoms): 73 s on 16 vCPUs (AMD EPYC).", "HSE06 single point (235 atoms): 29 s on one H200.", "ωB97M-V single point (235 atoms): 56 s on one H200."]}